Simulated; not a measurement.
{"formula": "EuRuB4", "space_group": "Pbam", "property": "Mössbauer parameters", "of": {"nucleus": "99Ru"}, "method": {"name": "r²SCAN", "program": "dft", "known_error": "In our tests its isomer shifts missed 11 measured ones by 0.06 mm/s on average, of a range of 1.9."}, "notes": ["The parameters are for atoms at rest. Velocities are for the γ ray of 89.4 keV. The coupling is eQVzz, for the excited level's tabulated quadrupole moment Q of +231 mb (Stone, IAEA, INDC(NDS)-0833, 2021).", "The hyperfine field rests on the calculated magnetic order, leaves out its orbital and dipolar parts, which can be as large, and isn't given as a value. In our tests on two oxides, with parallel spins, it was 0.9 and 2.9 times the measured one.", "The isomer shift is against Ru metal, from the density at the nucleus by a straight line that is fitted to the measured shifts of 11 sites. Four of those are complex ions, which we calculated in salts of our own choice. We haven't compared this nucleus's calculated couplings with measured ones.", "Spin–orbit coupling is left out, which can move the gradients at and beside Eu. In our tests it moved some heavy elements' by next to nothing, and Bi's in Bi₂Se₃ by over half.", "The gradients are those of the magnetic state, whose order, uneven filling of the orbitals or slight distortion can give a site a gradient or an asymmetry that the structure's symmetry forbids.", "The remaining notes are on the crystal's structure and ground state.", "r²SCAN puts Eu's filled 4f levels too high, which narrows the gap of a compound of divalent Eu or closes it, and its volume can be 5% too small. It also binds trivalent Eu too weakly, by about 0.6 eV for each Eu atom beyond its usual error, in our test against measurement.", "r²SCAN can choose the wrong magnetic order in a metal."], "caution": "The crystal's structure or ground state is in some doubt; see the notes after the results.", "values": {"sites": {"Ru": {"isomer_shift_mm_per_s": -0.2, "quadrupole_coupling_mm_per_s": 0.29, "Vzz_1e21_V_per_m2": 3.7, "asymmetry": 0.23, "Vzz_axis": "along c", "contact_hyperfine_field_T": null}}}, "structure": {"cell": {"a": 6.016, "b": 11.653, "c": 3.578}, "sites": [["Eu", "4g", 0.1272, 0.1504, 0], ["Ru", "4g", 0.1356, 0.4108, 0], ["B", "4h", 0.0247, 0.6899, 0.5], ["B", "4h", 0.1115, 0.5461, 0.5], ["B", "4h", 0.1387, 0.9688, 0.5], ["B", "4h", 0.2165, 0.8159, 0.5]], "relaxed_in": "r²SCAN", "starting_structure": "a calculated one from the Materials Project"}, "ground_state": {"method": "r²SCAN", "program": "dft", "energy_above_hull_meV_per_atom": 33, "magnetic_order": "ferromagnetic"}, "notes_on_the_results": {"notes": ["At Ru the calculation gives a contact hyperfine field of −1.5 T, counted as positive along the crystal's net spin moment.", "By Löwdin's projections, Ru's d orbitals hold 7.00 electrons, and dxy + dx²−y² − (dxz + dyz)/2 − dz² is +0.22, with z along the axis of Vzz. These counts move charge from anions to cations, so they compare only between sites with like neighbours, and to about 0.03 electron. A positive imbalance makes Vzz more positive, but uneven p orbitals, which aren't counted, often outweigh it.", "The remaining notes are on the crystal's structure and ground state.", "Its Eu has a moment of about 6 μB, which marks it as trivalent, or nearly so. The real trivalent ion has no moment in its ground state, since its orbital moment, which is left out here, cancels its spin. r²SCAN also puts its one empty majority-spin 4f level at or just above the Fermi level, which closes any real gap or makes it far too narrow."]}, "run_times": {"this_property": ["r²SCAN single point with electric field gradients, 2 runs (24 atoms, spin-polarised): 55 s (360 k-points) and 1.9 min (728 k-points) on 16 vCPUs (AMD EPYC).", "r²SCAN single point (24 atoms, 384 k-points, spin-polarised): 1.7 min on 16 vCPUs (AMD EPYC).", "Together these used 72 vCPU-minutes."]}}